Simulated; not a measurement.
{"formula": "MgCo4Ga11", "space_group": "P2/m", "property": "magnetic ground state among collinear orders", "method": {"name": "r²SCAN", "program": "dft", "known_error": "On metals of V to Ni other than oxides and halides in our tests, it told rightly whether a magnet has a net moment or is an antiferromagnet in 82 of 96, made strong magnets' net moments 14% too large on average, and gave moments to 13 of 22 that have no magnetic order. Its competing phases and elements may have used any of our builds. Put on one zero, their energies agreed within 0.13 meV per atom in nine of ten, but about one magnetic run in fifty ended in another state."}, "notes": ["r²SCAN puts the magnetic metals Cr, Fe and Co too low in energy beside many of their compounds, so one that has been made can seem unstable, most of all where that element is among its competing phases."], "values": {"magnetic_order": "none", "kind_of_order_is_decided_in_this_method": true, "net_moment_μB_per_formula_unit": 0.0}, "structure": {"cell": {"a": 6.199, "b": 6.222, "c": 6.393, "beta": 91.45}, "sites": [["Mg", "1a", 0, 0, 0], ["Co", "2m", 0.1614, 0, 0.6429], ["Co", "2n", 0.3451, 0.5, 0.1555], ["Ga", "1b", 0, 0.5, 0], ["Ga", "1g", 0.5, 0, 0.5], ["Ga", "1h", 0.5, 0.5, 0.5], ["Ga", "4o", 0.1453, 0.244, 0.3469], ["Ga", "4o", 0.3484, 0.2559, 0.8464]], "relaxed_in": "r²SCAN", "starting_structure": "a guess, made by putting other elements into another crystal's structure, and relaxing or resizing it with learned potentials"}, "ground_state": {"method": "r²SCAN", "program": "dft", "energy_above_hull_meV_per_atom": 8}, "notes_on_the_results": {"notes": ["No lower state came from starting with parallel or opposed spins. The first, coarse run had moments, which died in the relaxation."]}}